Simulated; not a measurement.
{"formula": "CaMg14TiO16", "space_group": "Pmmm", "property": "relaxed structure and formation energy", "method": {"name": "r²SCAN+U (U = 1.4 eV on Ti)", "program": "dft", "known_error": "On oxides and halides with a U in our tests, it missed measured formation enthalpies by 0.03 eV per atom and volumes by 1% on average. Its competing phases and elements may have used any of our builds. Put on one zero, their energies agreed within 0.13 meV per atom in nine of ten, but about one magnetic run in fifty ended in another state."}, "notes": ["A learned potential took the relaxation's first steps, and DFT finished it. No distortion of lower symmetry was looked for, except any that an order of spins or orbitals brings, so the crystal may be unstable against one.", "The hull is built from a list of measured and predicted phases of these elements, in the same method. Most of those were relaxed by a learned potential and then loosely by DFT, which in a few left the potential's cell as it was.", "The energies of the metals with a U, and of O₂, F₂ and Cl₂, each have a shift that is fitted to measured formation enthalpies.", "A label such as Mg1 counts that element's sites, in the structure's order.", "The formation energy is relative to fcc Ca, hcp Mg, Ti's fitted energy and O₂'s fitted energy.", "The relaxed crystal is itself among the listed phases, one from the Materials Project.", "In our tests on oxides, the gap in r²SCAN with a U missed measured ones by 0.5 eV on average, and was about as often too wide as too narrow.", "r²SCAN+U can choose the wrong magnetic order, or give one to a crystal that really has none."], "caution": "Some of these results are doubtful; see the notes after them.", "values": {"formation_energy_eV_per_atom": -2.973, "energy_above_hull_meV_per_atom": 70, "band_gap_eV": 1.09, "density_g_per_cm3": 3.64, "volume_Å3_per_atom": 9.76, "magnetic_order": "antiferromagnetic", "kind_of_order_is_decided_in_this_method": true, "net_moment_μB_per_formula_unit": 0.0, "dimensions_of_bonding": 3, "is_polar": false, "nearest_neighbours_Å": {"Mg–O": 2.01, "Ti–O": 2.07, "Ca–O": 2.14}, "neighbours": {"Ca": "6 O (2 at 2.14, 2 at 2.20 and 2 at 2.26 Å) [CaO₆ octahedron]", "Mg1 and Mg2": "6 O at 2.01 to 2.14 Å [MgO₆ octahedron]", "Mg3, Mg4, Mg5, Mg6 and Mg7": "6 O at 2.08 to 2.19 Å [MgO₆ octahedron]", "Ti": "6 O (2 at 2.07, 2 at 2.14 and 2 at 2.24 Å) [TiO₆ octahedron]", "O1": "2 Ca at 2.14 Å and 4 Mg (2 at 2.15 and 2 at 2.19 Å)", "O2": "4 Mg (2 at 2.12 and 2 at 2.16 Å) and 2 Ti at 2.14 Å", "O3, O4, O8 and O9": "6 Mg at 2.08 to 2.14 Å", "O5": "5 Mg (1 at 2.01, 2 at 2.14 and 2 at 2.17 Å) and 1 Ca at 2.26 Å", "O6": "5 Mg (1 at 2.03, 2 at 2.11 and 2 at 2.14 Å) and 1 Ti at 2.24 Å", "O7": "1 Ti at 2.07 Å, 4 Mg (2 at 2.14 and 2 at 2.18 Å) and 1 Ca at 2.20 Å"}, "shortest_distances_of_other_pairs_Å": {"Mg–Mg": 2.97, "Mg–Ti": 3.01, "Ca–Mg": 3.03}, "lowest_mixture_of_other_formulas": [{"formula": "MgO", "space_group": "Fm-3m", "share_of_atoms": 0.875, "formation_energy_eV_per_atom": -3.047, "structure_is_from": "the Materials Project"}, {"formula": "CaTi2O4", "space_group": "Cmcm", "share_of_atoms": 0.073, "formation_energy_eV_per_atom": -3.281, "structure_is_from": "the Materials Project"}, {"formula": "CaO", "space_group": "Fm-3m", "share_of_atoms": 0.042, "formation_energy_eV_per_atom": -3.293, "structure_is_from": "the Materials Project"}, {"formula": "Ti", "share_of_atoms": 0.01}], "energy_above_that_mixture_meV_per_atom": 70}, "structure": {"cell": {"a": 4.278, "b": 8.544, "c": 8.547}, "sites": [["Ca", "1a", 0, 0, 0], ["Mg", "1e", 0, 0.5, 0], ["Mg", "1g", 0, 0.5, 0.5], ["Mg", "2o", 0.5, 0.2568, 0], ["Mg", "2p", 0.5, 0.253, 0.5], ["Mg", "2s", 0.5, 0, 0.2515], ["Mg", "2t", 0.5, 0.5, 0.2508], ["Mg", "4u", 0, 0.255, 0.2532], ["Ti", "1c", 0, 0, 0.5], ["O", "1b", 0.5, 0, 0], ["O", "1d", 0.5, 0, 0.5], ["O", "1f", 0.5, 0.5, 0], ["O", "1h", 0.5, 0.5, 0.5], ["O", "2m", 0, 0.2642, 0], ["O", "2n", 0, 0.2622, 0.5], ["O", "2q", 0, 0, 0.2573], ["O", "2r", 0, 0.5, 0.2508], ["O", "4v", 0.5, 0.2494, 0.2501]], "relaxed_in": "r²SCAN+U (U = 1.4 eV on Ti)", "before_relaxation": {"source": "a calculated one from the Alexandria database", "space_group": "Pmmm", "cell": {"a": 4.316, "b": 8.623, "c": 8.663}, "sites": [["Ca", "1a", 0, 0, 0], ["Mg", "1e", 0, 0.5, 0], ["Mg", "1g", 0, 0.5, 0.5], ["Mg", "2o", 0.5, 0.2562, 0], ["Mg", "2p", 0.5, 0.2528, 0.5], ["Mg", "2s", 0.5, 0, 0.2526], ["Mg", "2t", 0.5, 0.5, 0.2505], ["Mg", "4u", 0, 0.2541, 0.252], ["Ti", "1c", 0, 0, 0.5], ["O", "1b", 0.5, 0, 0], ["O", "1d", 0.5, 0, 0.5], ["O", "1f", 0.5, 0.5, 0], ["O", "1h", 0.5, 0.5, 0.5], ["O", "2m", 0, 0.2643, 0], ["O", "2n", 0, 0.2569, 0.5], ["O", "2q", 0, 0, 0.2572], ["O", "2r", 0, 0.5, 0.2523], ["O", "4v", 0.5, 0.2497, 0.2505]]}}, "notes_on_the_results": {"notes": ["Through its 6 O, Ca shares edges with 12 Mg, and corners with 2 Ca (Ca–O–Ca 180°), 2 Mg and 2 Ti. Through its 6 O, each Mg shares edges with 0 to 2 Ca, 8 to 12 Mg and 0 to 2 Ti, and corners with 0 to 2 Ca, 4 to 6 Mg (Mg–O–Mg 176 to 180°) and 0 to 2 Ti. Through its 6 O, Ti shares edges with 12 Mg, and corners with 2 Ca, 2 Mg and 2 Ti (Ti–O–Ti 180°).", "Another structure of this formula, one from the Materials Project in space group P4/mmm, lies 2 meV per atom below the crystal, which counts as a tie, and has nearly the same volume.", "The lowest calculated mixture of competing phases rests on the fitted energy of Ti, with which that metal's compounds are usually off by 0.1 eV for each of its atoms, and seldom by over 0.3. Alloys and other metal-rich compounds of Ti are left out in r²SCAN+U, and one of them might lower the mixture.", "Occupations of the d shells' natural orbitals, out of 1 for each spin, with U = 1.4 eV on Ti: Ti, majority 0.98 × 2, 0.18, 0.13, 0.08 and minority 0.16, 0.13, 0.07, 0.06 × 2.", "The electrons with a U may settle in several states, and this is the lowest that a search found in this cell.", "Whether the band gap is direct is left open, since the calculated cell, of 64 atoms, is nearly 32 copies of a smaller one, whose bands it folds together."]}, "run_times": {"relaxation_and_ground_state": ["The learned potential PET-MAD, first guess at the structure, which DFT may not use (32 atoms): 10 s on 4 vCPUs (Intel Xeon).", "r²SCAN+U single point, 3 runs (32 atoms): from 17 s (72 k-points, light settings) to 28 s (32 k-points, spin-polarised) on 4 vCPUs (AMD EPYC), summing to 71 s.", "r²SCAN+U single point, 16 runs (spin-polarised): from 13 s (32 atoms, 72 k-points, light settings) to 42 s (64 atoms, 72 k-points) on 16 vCPUs (AMD EPYC), summing to 5.7 min.", "r²SCAN+U search for the lowest filling of the orbitals, 2 runs (spin-polarised, light settings): 36 s (64 atoms, 6 k-points) and 67 s (32 atoms, 8 k-points) on 4 vCPUs (AMD EPYC).", "r²SCAN+U relaxation, 2 runs (72 k-points, spin-polarised): 27 s (32 atoms, 6 steps) and 52 s (64 atoms, 4 steps) on 16 vCPUs (AMD EPYC).", "r²SCAN+U single point with band energies, 2 runs (64 atoms, 72 k-points, spin-polarised): 46 s (bands at 10 k-points) and 62 s (bands at 51 k-points) on 16 vCPUs (AMD EPYC).", "Together these used 2.5 vCPU-hours."]}}